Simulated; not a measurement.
{"formula": "KB5O6(OH)4·2H2O", "space_group": "Aea2", "property": "infrared spectrum", "method": {"name": "r²SCAN+rVV10, from the harmonic vibrations at Γ and the Born charges, with the response to a field in r²SCAN", "program": "dft", "known_error": "In our tests of r²SCAN on 200 measured infrared and Raman lines of 41 crystals, half of the frequencies were within 1.6% and nine in ten within 7%, soft ones worst, but no intensity was compared with a measurement."}, "notes": ["By symmetry, the optical modes are 38A2, seen in Raman spectra alone; and 37A1 + 39B1 + 39B2, seen in both Raman and infrared spectra.", "Only a few kinds of bond are examined in naming a mode's motion, so it may also stretch others.", "The lines are at their harmonic, transverse frequencies. Stability away from Γ wasn't calculated. Intensities are areas, averaged over directions and for a mole of the formula as it's written. A relative one has the largest as 100, and is null where symmetry forbids the line. Brackets give the direction of the field that is absorbed. Only the main shares of the kinetic energy are given.", "Harmonic stretches of bonds to H lie several per cent above the real ones.", "The remaining notes are on the crystal's structure and ground state.", "The gap in r²SCAN+rVV10 is typically 20 to 30% too narrow, by our tests."], "caution": "The crystal's structure or ground state is in some doubt; see the notes after the results.", "values": {"infrared_active_lines": 115, "strongest_line_cm-1": 2988, "its_intensity_km_per_mol": 4818, "total_intensity_km_per_mol": 26437, "highest_polar_longitudinal_frequency_cm-1": 3557, "lines": [{"frequency_cm-1": 42, "symmetry": "B1 (∥ a)", "relative_intensity": 0, "raman_active": true, "kinetic_energy": "O 61%, K 20%, B 17%", "motion": "shifts H₄B₅O₁₀ groups"}, {"frequency_cm-1": 53, "symmetry": "A2", "relative_intensity": null, "raman_active": true, "kinetic_energy": "O 72%, B 16%"}, {"frequency_cm-1": 60, "symmetry": "B1 (∥ a)", "relative_intensity": 0, "raman_active": true, "kinetic_energy": "O 51%, K 37%"}, {"frequency_cm-1": 60, "symmetry": "B2 (∥ b)", "relative_intensity": 0, "raman_active": true, "kinetic_energy": "O 61%, K 24%"}, {"frequency_cm-1": 72, "symmetry": "A1 (∥ c)", "relative_intensity": 0, "raman_active": true, "kinetic_energy": "O 78%", "motion": "turns H₄B₅O₁₀ groups"}, {"frequency_cm-1": 73, "symmetry": "B2 (∥ b)", "relative_intensity": 0, "raman_active": true, "kinetic_energy": "O 55%, K 31%"}, {"frequency_cm-1": 74, "symmetry": "A2", "relative_intensity": null, "raman_active": true, "kinetic_energy": "O 62%, K 24%"}, {"frequency_cm-1": 82, "symmetry": "B2 (∥ b)", "relative_intensity": 0, "raman_active": true, "kinetic_energy": "O 69%, K 17%"}, {"frequency_cm-1": 93, "symmetry": "B1 (∥ a)", "relative_intensity": 0, "raman_active": true, "kinetic_energy": "O 85%", "motion": "turns H₄B₅O₁₀ groups"}, {"frequency_cm-1": 95, "symmetry": "A1 (∥ c)", "relative_intensity": 0, "raman_active": true, "kinetic_energy": "O 79%", "motion": "bends H₄B₅O₁₀ groups"}, {"frequency_cm-1": 95, "symmetry": "B2 (∥ b)", "relative_intensity": 0, "raman_active": true, "kinetic_energy": "O 70%", "motion": "turns H₄B₅O₁₀ groups"}, {"frequency_cm-1": 98, "symmetry": "B1 (∥ a)", "relative_intensity": 0, "raman_active": true, "kinetic_energy": "O 69%, K 25%"}, {"frequency_cm-1": 101, "symmetry": "A2", "relative_intensity": null, "raman_active": true, "kinetic_energy": "O 76%"}, {"frequency_cm-1": 109, "symmetry": "A2", "relative_intensity": null, "raman_active": true, "kinetic_energy": "O 89%", "motion": "bends H₄B₅O₁₀ groups"}, {"frequency_cm-1": 116, "symmetry": "A1 (∥ c)", "relative_intensity": 0, "raman_active": true, "kinetic_energy": "K 52%, O 39%"}, {"frequency_cm-1": 117, "symmetry": "B1 (∥ a)", "relative_intensity": 0, "raman_active": true, "kinetic_energy": "O 77%", "motion": "bends H₄B₅O₁₀ groups"}, {"frequency_cm-1": 122, "symmetry": "A1 (∥ c)", "relative_intensity": 0, "raman_active": true, "kinetic_energy": "O 83%", "motion": "bends H₄B₅O₁₀ groups"}, {"frequency_cm-1": 122, "symmetry": "B2 (∥ b)", "relative_intensity": 0, "raman_active": true, "kinetic_energy": "O 75%"}, {"frequency_cm-1": 129, "symmetry": "A2", "relative_intensity": null, "raman_active": true, "kinetic_energy": "O 56%, K 35%"}, {"frequency_cm-1": 138, "symmetry": "B1 (∥ a)", "relative_intensity": 0, "raman_active": true, "kinetic_energy": "O 81%", "motion": "bends H₄B₅O₁₀ groups"}, {"frequency_cm-1": 140, "symmetry": "A2", "relative_intensity": null, "raman_active": true, "kinetic_energy": "O 77%", "motion": "bends H₄B₅O₁₀ groups"}, {"frequency_cm-1": 143, "symmetry": "B1 (∥ a)", "relative_intensity": 0, "raman_active": true, "kinetic_energy": "O 91%"}, {"frequency_cm-1": 152, "symmetry": "B2 (∥ b)", "relative_intensity": 0, "raman_active": true, "kinetic_energy": "O 90%", "motion": "bends H₄B₅O₁₀ groups"}, {"frequency_cm-1": 153, "symmetry": "A1 (∥ c)", "relative_intensity": 0, "raman_active": true, "kinetic_energy": "O 91%", "motion": "bends H₄B₅O₁₀ groups"}, {"frequency_cm-1": 159, "symmetry": "A1 (∥ c)", "relative_intensity": 0, "raman_active": true, "kinetic_energy": "O 81%", "motion": "shifts H₂O groups"}, {"frequency_cm-1": 159, "symmetry": "B2 (∥ b)", "relative_intensity": 0, "raman_active": true, "kinetic_energy": "O 88%"}, {"frequency_cm-1": 163, "symmetry": "B2 (∥ b)", "relative_intensity": 0, "raman_active": true, "kinetic_energy": "O 89%", "motion": "bends H₄B₅O₁₀ groups"}, {"frequency_cm-1": 168, "symmetry": "B1 (∥ a)", "relative_intensity": 0, "raman_active": true, "kinetic_energy": "O 66%, K 25%"}, {"frequency_cm-1": 172, "symmetry": "B1 (∥ a)", "relative_intensity": 2, "raman_active": true, "kinetic_energy": "K 58%, O 37%"}, {"frequency_cm-1": 175, "symmetry": "B2 (∥ b)", "relative_intensity": 0, "raman_active": true, "kinetic_energy": "K 64%, O 29%"}, {"frequency_cm-1": 176, "symmetry": "A1 (∥ c)", "relative_intensity": 0, "raman_active": true, "kinetic_energy": "O 87%", "motion": "shifts H₂O groups"}, {"frequency_cm-1": 176, "symmetry": "A2", "relative_intensity": null, "raman_active": true, "kinetic_energy": "O 85%", "motion": "shifts H₂O groups"}, {"frequency_cm-1": 182, "symmetry": "B2 (∥ b)", "relative_intensity": 0, "raman_active": true, "kinetic_energy": "O 80%"}, {"frequency_cm-1": 185, "symmetry": "A2", "relative_intensity": null, "raman_active": true, "kinetic_energy": "O 87%", "motion": "shifts H₂O groups"}, {"frequency_cm-1": 194, "symmetry": "B1 (∥ a)", "relative_intensity": 0, "raman_active": true, "kinetic_energy": "O 90%"}, {"frequency_cm-1": 218, "symmetry": "A1 (∥ c)", "relative_intensity": 0, "raman_active": true, "kinetic_energy": "O 85%"}, {"frequency_cm-1": 231, "symmetry": "A2", "relative_intensity": null, "raman_active": true, "kinetic_energy": "O 89%", "motion": "shifts H₂O groups"}, {"frequency_cm-1": 252, "symmetry": "B2 (∥ b)", "relative_intensity": 0, "raman_active": true, "kinetic_energy": "O 88%", "motion": "shifts H₂O groups"}, {"frequency_cm-1": 254, "symmetry": "B1 (∥ a)", "relative_intensity": 0, "raman_active": true, "kinetic_energy": "O 87%", "motion": "shifts H₂O groups"}, {"frequency_cm-1": 290, "symmetry": "A2", "relative_intensity": null, "raman_active": true, "kinetic_energy": "O 80%, B 17%", "motion": "bends H₄B₅O₁₀ groups"}, {"frequency_cm-1": 319, "symmetry": "A1 (∥ c)", "relative_intensity": 0, "raman_active": true, "kinetic_energy": "O 83%", "motion": "bends H₄B₅O₁₀ groups"}, {"frequency_cm-1": 355, "symmetry": "A2", "relative_intensity": null, "raman_active": true, "kinetic_energy": "O 90%", "motion": "bends H₄B₅O₁₀ groups"}, {"frequency_cm-1": 355, "symmetry": "A1 (∥ c)", "relative_intensity": 0, "raman_active": true, "kinetic_energy": "O 90%", "motion": "bends H₄B₅O₁₀ groups"}, {"frequency_cm-1": 362, "symmetry": "B2 (∥ b)", "relative_intensity": 0, "raman_active": true, "kinetic_energy": "O 86%", "motion": "bends H₄B₅O₁₀ groups"}, {"frequency_cm-1": 367, "symmetry": "A2", "relative_intensity": null, "raman_active": true, "kinetic_energy": "O 87%", "motion": "bends H₄B₅O₁₀ groups"}, {"frequency_cm-1": 371, "symmetry": "A1 (∥ c)", "relative_intensity": 0, "raman_active": true, "kinetic_energy": "O 87%", "motion": "bends H₄B₅O₁₀ groups"}, {"frequency_cm-1": 372, "symmetry": "B1 (∥ a)", "relative_intensity": 0, "raman_active": true, "kinetic_energy": "O 87%", "motion": "bends H₄B₅O₁₀ groups"}, {"frequency_cm-1": 381, "symmetry": "B1 (∥ a)", "relative_intensity": 1, "raman_active": true, "kinetic_energy": "O 87%", "motion": "bends H₄B₅O₁₀ groups"}, {"frequency_cm-1": 384, "symmetry": "A1 (∥ c)", "relative_intensity": 0, "raman_active": true, "kinetic_energy": "O 88%", "motion": "bends H₄B₅O₁₀ groups"}, {"frequency_cm-1": 395, "symmetry": "B2 (∥ b)", "relative_intensity": 0, "raman_active": true, "kinetic_energy": "O 88%", "motion": "bends H₄B₅O₁₀ groups"}, {"frequency_cm-1": 401, "symmetry": "A2", "relative_intensity": null, "raman_active": true, "kinetic_energy": "O 88%", "motion": "bends H₄B₅O₁₀ groups"}, {"frequency_cm-1": 459, "symmetry": "A1 (∥ c)", "relative_intensity": 0, "raman_active": true, "kinetic_energy": "O 81%, B 17%", "motion": "bends H₄B₅O₁₀ groups"}, {"frequency_cm-1": 460, "symmetry": "B2 (∥ b)", "relative_intensity": 1, "raman_active": true, "kinetic_energy": "O 81%, B 17%", "motion": "bends H₄B₅O₁₀ groups"}, {"frequency_cm-1": 460, "symmetry": "B1 (∥ a)", "relative_intensity": 0, "raman_active": true, "kinetic_energy": "O 80%, B 18%", "motion": "bends H₄B₅O₁₀ groups"}, {"frequency_cm-1": 463, "symmetry": "A2", "relative_intensity": null, "raman_active": true, "kinetic_energy": "O 80%, B 18%", "motion": "bends H₄B₅O₁₀ groups"}, {"frequency_cm-1": 519, "symmetry": "B1 (∥ a)", "relative_intensity": 0, "raman_active": true, "kinetic_energy": "O 79%, B 18%", "motion": "bends H₄B₅O₁₀ groups"}, {"frequency_cm-1": 520, "symmetry": "B2 (∥ b)", "relative_intensity": 0, "raman_active": true, "kinetic_energy": "O 77%, B 19%", "motion": "bends H₄B₅O₁₀ groups"}, {"frequency_cm-1": 566, "symmetry": "A2", "relative_intensity": null, "raman_active": true, "kinetic_energy": "O 74%, B 21%", "motion": "bends H₄B₅O₁₀ groups"}, {"frequency_cm-1": 569, "symmetry": "A1 (∥ c)", "relative_intensity": 0, "raman_active": true, "kinetic_energy": "O 75%, B 21%", "motion": "bends H₄B₅O₁₀ groups"}, {"frequency_cm-1": 575, "symmetry": "B2 (∥ b)", "relative_intensity": 2, "raman_active": true, "kinetic_energy": "H 62%, O 25%", "motion": "turns H₂O groups"}, {"frequency_cm-1": 576, "symmetry": "B1 (∥ a)", "relative_intensity": 0, "raman_active": true, "kinetic_energy": "H 61%, O 26%", "motion": "turns H₂O groups"}, {"frequency_cm-1": 583, "symmetry": "A2", "relative_intensity": null, "raman_active": true, "kinetic_energy": "O 46%, B 28%, H 26%", "motion": "bends H₄B₅O₁₀ groups"}, {"frequency_cm-1": 591, "symmetry": "A1 (∥ c)", "relative_intensity": 0, "raman_active": true, "kinetic_energy": "O 51%, B 30%, H 19%", "motion": "bends H₄B₅O₁₀ groups"}, {"frequency_cm-1": 605, "symmetry": "B1 (∥ a)", "relative_intensity": 0, "raman_active": true, "kinetic_energy": "H 46%, O 32%, B 22%", "motion": "bends H₄B₅O₁₀ groups"}, {"frequency_cm-1": 606, "symmetry": "B2 (∥ b)", "relative_intensity": 1, "raman_active": true, "kinetic_energy": "H 45%, O 34%, B 21%", "motion": "bends H₄B₅O₁₀ groups"}, {"frequency_cm-1": 623, "symmetry": "A2", "relative_intensity": null, "raman_active": true, "kinetic_energy": "H 46%, B 40%"}, {"frequency_cm-1": 625, "symmetry": "A1 (∥ c)", "relative_intensity": 3, "raman_active": true, "kinetic_energy": "H 76%", "motion": "turns H₂O groups"}, {"frequency_cm-1": 632, "symmetry": "B1 (∥ a)", "relative_intensity": 0, "raman_active": true, "kinetic_energy": "B 81%", "motion": "bends H₄B₅O₁₀ groups"}, {"frequency_cm-1": 645, "symmetry": "A2", "relative_intensity": null, "raman_active": true, "kinetic_energy": "B 48%, H 36%, O 17%", "motion": "bends H₄B₅O₁₀ groups"}, {"frequency_cm-1": 654, "symmetry": "A1 (∥ c)", "relative_intensity": 0, "raman_active": true, "kinetic_energy": "B 62%, H 24%", "motion": "bends H₄B₅O₁₀ groups"}, {"frequency_cm-1": 659, "symmetry": "B2 (∥ b)", "relative_intensity": 0, "raman_active": true, "kinetic_energy": "B 80%, O 15%", "motion": "bends H₄B₅O₁₀ groups"}, {"frequency_cm-1": 673, "symmetry": "B2 (∥ b)", "relative_intensity": 4, "raman_active": true, "kinetic_energy": "B 68%, O 26%", "motion": "bends H₄B₅O₁₀ groups"}, {"frequency_cm-1": 675, "symmetry": "A1 (∥ c)", "relative_intensity": 1, "raman_active": true, "kinetic_energy": "B 64%, O 25%", "motion": "bends H₄B₅O₁₀ groups"}, {"frequency_cm-1": 691, "symmetry": "B1 (∥ a)", "relative_intensity": 2, "raman_active": true, "kinetic_energy": "B 60%, O 26%", "motion": "bends H₄B₅O₁₀ groups"}, {"frequency_cm-1": 692, "symmetry": "A2", "relative_intensity": null, "raman_active": true, "kinetic_energy": "B 61%, O 24%, H 16%", "motion": "bends H₄B₅O₁₀ groups"}, {"frequency_cm-1": 723, "symmetry": "A2", "relative_intensity": null, "raman_active": true, "kinetic_energy": "H 87%", "motion": "turns H₂O groups"}, {"frequency_cm-1": 725, "symmetry": "B1 (∥ a)", "relative_intensity": 2, "raman_active": true, "kinetic_energy": "H 81%", "motion": "turns H₂O groups"}, {"frequency_cm-1": 728, "symmetry": "A1 (∥ c)", "relative_intensity": 4, "raman_active": true, "kinetic_energy": "H 72%, B 15%", "motion": "turns H₂O groups"}, {"frequency_cm-1": 734, "symmetry": "B2 (∥ b)", "relative_intensity": 0, "raman_active": true, "kinetic_energy": "H 86%", "motion": "turns H₂O groups"}, {"frequency_cm-1": 742, "symmetry": "B2 (∥ b)", "relative_intensity": 1, "raman_active": true, "kinetic_energy": "O 85%", "motion": "bends H₄B₅O₁₀ groups"}, {"frequency_cm-1": 742, "symmetry": "B1 (∥ a)", "relative_intensity": 0, "raman_active": true, "kinetic_energy": "O 75%, H 17%", "motion": "bends H₄B₅O₁₀ groups"}, {"frequency_cm-1": 753, "symmetry": "B1 (∥ a)", "relative_intensity": 2, "raman_active": true, "kinetic_energy": "H 82%, O 15%", "motion": "turns H₂O groups"}, {"frequency_cm-1": 756, "symmetry": "A2", "relative_intensity": null, "raman_active": true, "kinetic_energy": "H 78%, O 18%"}, {"frequency_cm-1": 757, "symmetry": "A1 (∥ c)", "relative_intensity": 0, "raman_active": true, "kinetic_energy": "H 90%", "motion": "turns H₂O groups"}, {"frequency_cm-1": 760, "symmetry": "B2 (∥ b)", "relative_intensity": 0, "raman_active": true, "kinetic_energy": "H 76%"}, {"frequency_cm-1": 766, "symmetry": "A2", "relative_intensity": null, "raman_active": true, "kinetic_energy": "O 85%", "motion": "stretches B–O"}, {"frequency_cm-1": 767, "symmetry": "A1 (∥ c)", "relative_intensity": 0, "raman_active": true, "kinetic_energy": "O 92%", "motion": "stretches B–O"}, {"frequency_cm-1": 786, "symmetry": "B1 (∥ a)", "relative_intensity": 6, "raman_active": true, "kinetic_energy": "O 69%, B 22%", "motion": "stretches B–O"}, {"frequency_cm-1": 795, "symmetry": "B2 (∥ b)", "relative_intensity": 0, "raman_active": true, "kinetic_energy": "O 72%, B 22%", "motion": "stretches B–O"}, {"frequency_cm-1": 803, "symmetry": "A1 (∥ c)", "relative_intensity": 2, "raman_active": true, "kinetic_energy": "H 85%", "motion": "bends H₄B₅O₁₀ groups"}, {"frequency_cm-1": 811, "symmetry": "B2 (∥ b)", "relative_intensity": 6, "raman_active": true, "kinetic_energy": "H 90%", "motion": "bends H₄B₅O₁₀ groups"}, {"frequency_cm-1": 814, "symmetry": "B1 (∥ a)", "relative_intensity": 0, "raman_active": true, "kinetic_energy": "H 73%, O 17%", "motion": "bends H₄B₅O₁₀ groups"}, {"frequency_cm-1": 819, "symmetry": "A2", "relative_intensity": null, "raman_active": true, "kinetic_energy": "H 82%", "motion": "bends H₄B₅O₁₀ groups"}, {"frequency_cm-1": 929, "symmetry": "A1 (∥ c)", "relative_intensity": 10, "raman_active": true, "kinetic_energy": "O 61%, B 32%", "motion": "stretches B–O"}, {"frequency_cm-1": 930, "symmetry": "A2", "relative_intensity": null, "raman_active": true, "kinetic_energy": "O 57%, B 34%", "motion": "stretches B–O"}, {"frequency_cm-1": 934, "symmetry": "B1 (∥ a)", "relative_intensity": 0, "raman_active": true, "kinetic_energy": "B 54%, O 43%", "motion": "stretches B–O"}, {"frequency_cm-1": 935, "symmetry": "B2 (∥ b)", "relative_intensity": 11, "raman_active": true, "kinetic_energy": "B 54%, O 44%", "motion": "stretches B–O"}, {"frequency_cm-1": 938, "symmetry": "A1 (∥ c)", "relative_intensity": 2, "raman_active": true, "kinetic_energy": "O 61%, B 33%", "motion": "stretches B–O"}, {"frequency_cm-1": 940, "symmetry": "A2", "relative_intensity": null, "raman_active": true, "kinetic_energy": "O 66%, B 29%", "motion": "stretches B–O"}, {"frequency_cm-1": 1029, "symmetry": "B1 (∥ a)", "relative_intensity": 9, "raman_active": true, "kinetic_energy": "O 47%, B 32%, H 20%", "motion": "stretches B–O"}, {"frequency_cm-1": 1036, "symmetry": "A1 (∥ c)", "relative_intensity": 2, "raman_active": true, "kinetic_energy": "O 79%, B 17%", "motion": "stretches B–O"}, {"frequency_cm-1": 1037, "symmetry": "B2 (∥ b)", "relative_intensity": 2, "raman_active": true, "kinetic_energy": "O 79%, B 18%", "motion": "stretches B–O"}, {"frequency_cm-1": 1037, "symmetry": "A2", "relative_intensity": null, "raman_active": true, "kinetic_energy": "O 79%, B 19%", "motion": "stretches B–O"}, {"frequency_cm-1": 1042, "symmetry": "B1 (∥ a)", "relative_intensity": 11, "raman_active": true, "kinetic_energy": "O 58%, B 37%", "motion": "stretches B–O antisymmetrically"}, {"frequency_cm-1": 1054, "symmetry": "B2 (∥ b)", "relative_intensity": 3, "raman_active": true, "kinetic_energy": "B 48%, H 35%, O 17%", "motion": "stretches B–O"}, {"frequency_cm-1": 1071, "symmetry": "A2", "relative_intensity": null, "raman_active": true, "kinetic_energy": "H 89%", "motion": "bends H₄B₅O₁₀ groups"}, {"frequency_cm-1": 1076, "symmetry": "B2 (∥ b)", "relative_intensity": 4, "raman_active": true, "kinetic_energy": "H 73%", "motion": "bends H₄B₅O₁₀ groups"}, {"frequency_cm-1": 1085, "symmetry": "A1 (∥ c)", "relative_intensity": 0, "raman_active": true, "kinetic_energy": "H 89%", "motion": "bends H₄B₅O₁₀ groups"}, {"frequency_cm-1": 1094, "symmetry": "B1 (∥ a)", "relative_intensity": 3, "raman_active": true, "kinetic_energy": "H 79%", "motion": "bends H₄B₅O₁₀ groups"}, {"frequency_cm-1": 1142, "symmetry": "B1 (∥ a)", "relative_intensity": 6, "raman_active": true, "kinetic_energy": "H 64%, O 24%", "motion": "bends H₄B₅O₁₀ groups"}, {"frequency_cm-1": 1144, "symmetry": "A1 (∥ c)", "relative_intensity": 16, "raman_active": true, "kinetic_energy": "H 70%, O 25%", "motion": "bends H₄B₅O₁₀ groups"}, {"frequency_cm-1": 1154, "symmetry": "A2", "relative_intensity": null, "raman_active": true, "kinetic_energy": "H 69%, O 24%", "motion": "bends H₄B₅O₁₀ groups"}, {"frequency_cm-1": 1154, "symmetry": "B2 (∥ b)", "relative_intensity": 11, "raman_active": true, "kinetic_energy": "H 60%, O 26%", "motion": "bends H₄B₅O₁₀ groups"}, {"frequency_cm-1": 1298, "symmetry": "A1 (∥ c)", "relative_intensity": 12, "raman_active": true, "kinetic_energy": "B 39%, O 32%, H 29%", "motion": "stretches B–O antisymmetrically"}, {"frequency_cm-1": 1299, "symmetry": "B2 (∥ b)", "relative_intensity": 10, "raman_active": true, "kinetic_energy": "B 40%, O 32%, H 27%", "motion": "stretches B–O antisymmetrically"}, {"frequency_cm-1": 1303, "symmetry": "B1 (∥ a)", "relative_intensity": 7, "raman_active": true, "kinetic_energy": "B 38%, H 32%, O 30%", "motion": "stretches B–O antisymmetrically"}, {"frequency_cm-1": 1308, "symmetry": "A2", "relative_intensity": null, "raman_active": true, "kinetic_energy": "B 38%, O 31%, H 31%", "motion": "stretches B–O antisymmetrically"}, {"frequency_cm-1": 1381, "symmetry": "B2 (∥ b)", "relative_intensity": 12, "raman_active": true, "kinetic_energy": "B 71%, O 26%", "motion": "stretches B–O antisymmetrically"}, {"frequency_cm-1": 1381, "symmetry": "A1 (∥ c)", "relative_intensity": 22, "raman_active": true, "kinetic_energy": "B 61%, O 26%", "motion": "stretches B–O antisymmetrically"}, {"frequency_cm-1": 1386, "symmetry": "B1 (∥ a)", "relative_intensity": 11, "raman_active": true, "kinetic_energy": "B 74%, O 25%", "motion": "stretches B–O"}, {"frequency_cm-1": 1388, "symmetry": "A2", "relative_intensity": null, "raman_active": true, "kinetic_energy": "B 71%, O 26%", "motion": "stretches B–O antisymmetrically"}, {"frequency_cm-1": 1395, "symmetry": "B1 (∥ a)", "relative_intensity": 18, "raman_active": true, "kinetic_energy": "B 44%, H 37%, O 19%", "motion": "stretches B–O antisymmetrically"}, {"frequency_cm-1": 1397, "symmetry": "B2 (∥ b)", "relative_intensity": 11, "raman_active": true, "kinetic_energy": "B 44%, H 42%"}, {"frequency_cm-1": 1398, "symmetry": "A1 (∥ c)", "relative_intensity": 3, "raman_active": true, "kinetic_energy": "B 54%, H 33%", "motion": "stretches B–O"}, {"frequency_cm-1": 1414, "symmetry": "A2", "relative_intensity": null, "raman_active": true, "kinetic_energy": "H 52%, B 37%", "motion": "bends H₄B₅O₁₀ groups"}, {"frequency_cm-1": 1444, "symmetry": "A1 (∥ c)", "relative_intensity": 0, "raman_active": true, "kinetic_energy": "B 55%, H 25%, O 20%", "motion": "stretches B–O"}, {"frequency_cm-1": 1445, "symmetry": "B1 (∥ a)", "relative_intensity": 31, "raman_active": true, "kinetic_energy": "B 55%, H 33%", "motion": "stretches B–O"}, {"frequency_cm-1": 1446, "symmetry": "B2 (∥ b)", "relative_intensity": 0, "raman_active": true, "kinetic_energy": "B 56%, H 24%, O 20%", "motion": "stretches B–O"}, {"frequency_cm-1": 1465, "symmetry": "A2", "relative_intensity": null, "raman_active": true, "kinetic_energy": "B 57%, H 23%, O 19%", "motion": "stretches B–O"}, {"frequency_cm-1": 1472, "symmetry": "B2 (∥ b)", "relative_intensity": 0, "raman_active": true, "kinetic_energy": "B 67%, O 18%", "motion": "stretches B–O antisymmetrically"}, {"frequency_cm-1": 1472, "symmetry": "B1 (∥ a)", "relative_intensity": 5, "raman_active": true, "kinetic_energy": "B 68%, O 22%", "motion": "stretches B–O"}, {"frequency_cm-1": 1502, "symmetry": "A1 (∥ c)", "relative_intensity": 0, "raman_active": true, "kinetic_energy": "B 63%, O 25%", "motion": "stretches B–O antisymmetrically"}, {"frequency_cm-1": 1550, "symmetry": "A2", "relative_intensity": null, "raman_active": true, "kinetic_energy": "B 65%, O 26%", "motion": "stretches B–O antisymmetrically"}, {"frequency_cm-1": 1650, "symmetry": "B2 (∥ b)", "relative_intensity": 0, "raman_active": true, "kinetic_energy": "H 93%", "motion": "bends H₂O groups"}, {"frequency_cm-1": 1653, "symmetry": "B1 (∥ a)", "relative_intensity": 2, "raman_active": true, "kinetic_energy": "H 93%", "motion": "bends H₂O groups"}, {"frequency_cm-1": 1660, "symmetry": "A1 (∥ c)", "relative_intensity": 0, "raman_active": true, "kinetic_energy": "H 91%", "motion": "bends H₂O groups"}, {"frequency_cm-1": 1661, "symmetry": "A2", "relative_intensity": null, "raman_active": true, "kinetic_energy": "H 87%", "motion": "bends H₂O groups"}, {"frequency_cm-1": 2988, "symmetry": "B1 (∥ a)", "relative_intensity": 100, "raman_active": true, "kinetic_energy": "H 93%", "motion": "stretches O–H"}, {"frequency_cm-1": 2995, "symmetry": "A1 (∥ c)", "relative_intensity": 0, "raman_active": true, "kinetic_energy": "H 93%", "motion": "stretches O–H"}, {"frequency_cm-1": 3035, "symmetry": "B2 (∥ b)", "relative_intensity": 0, "raman_active": true, "kinetic_energy": "H 93%", "motion": "stretches O–H"}, {"frequency_cm-1": 3036, "symmetry": "A2", "relative_intensity": null, "raman_active": true, "kinetic_energy": "H 93%", "motion": "stretches O–H"}, {"frequency_cm-1": 3396, "symmetry": "B2 (∥ b)", "relative_intensity": 39, "raman_active": true, "kinetic_energy": "H 94%", "motion": "stretches O–H"}, {"frequency_cm-1": 3397, "symmetry": "A1 (∥ c)", "relative_intensity": 8, "raman_active": true, "kinetic_energy": "H 94%", "motion": "stretches O–H"}, {"frequency_cm-1": 3403, "symmetry": "B1 (∥ a)", "relative_intensity": 0, "raman_active": true, "kinetic_energy": "H 94%", "motion": "stretches O–H"}, {"frequency_cm-1": 3403, "symmetry": "A2", "relative_intensity": null, "raman_active": true, "kinetic_energy": "H 94%", "motion": "stretches O–H"}, {"frequency_cm-1": 3426, "symmetry": "A1 (∥ c)", "relative_intensity": 38, "raman_active": true, "kinetic_energy": "H 94%", "motion": "stretches O–H"}, {"frequency_cm-1": 3426, "symmetry": "B2 (∥ b)", "relative_intensity": 22, "raman_active": true, "kinetic_energy": "H 95%", "motion": "stretches O–H"}, {"frequency_cm-1": 3428, "symmetry": "B1 (∥ a)", "relative_intensity": 6, "raman_active": true, "kinetic_energy": "H 94%", "motion": "stretches O–H"}, {"frequency_cm-1": 3436, "symmetry": "A2", "relative_intensity": null, "raman_active": true, "kinetic_energy": "H 94%", "motion": "stretches O–H"}, {"frequency_cm-1": 3519, "symmetry": "B1 (∥ a)", "relative_intensity": 0, "raman_active": true, "kinetic_energy": "H 93%", "motion": "stretches O–H"}, {"frequency_cm-1": 3519, "symmetry": "B2 (∥ b)", "relative_intensity": 45, "raman_active": true, "kinetic_energy": "H 94%", "motion": "stretches O–H"}, {"frequency_cm-1": 3521, "symmetry": "A1 (∥ c)", "relative_intensity": 5, "raman_active": true, "kinetic_energy": "H 94%", "motion": "stretches O–H"}, {"frequency_cm-1": 3523, "symmetry": "A2", "relative_intensity": null, "raman_active": true, "kinetic_energy": "H 94%", "motion": "stretches O–H"}]}, "structure": {"cell": {"a": 10.951, "b": 11.071, "c": 8.826}, "sites": [["K", "4a", 0, 0, -0.0017], ["H", "8b", 0.0119, 0.2427, 0.2699], ["H", "8b", 0.0237, 0.3566, 0.1639], ["H", "8b", 0.1609, 0.1721, 0.7295], ["H", "8b", 0.251, 0.3147, 0.1442], ["B", "4a", 0, 0, 0.4025], ["B", "8b", 0.1909, 0.0949, 0.3071], ["B", "8b", 0.2067, 0.4454, 0.9996], ["O", "8b", 0.0145, 0.1736, 0.7571], ["O", "8b", 0.0672, 0.0855, 0.3051], ["O", "8b", 0.0836, 0.4305, 1.0003], ["O", "8b", 0.215, 0.3851, 0.5917], ["O", "8b", 0.2379, 0.0268, 0.9031], ["O", "8b", 0.2486, 0.1742, 0.2135]], "relaxed_in": "r²SCAN+rVV10", "starting_structure": "a calculated one from the Materials Project"}, "ground_state": {"method": "r²SCAN+rVV10", "program": "dft", "energy_above_hull_meV_per_atom": 6, "magnetic_order": "none"}, "notes_on_the_results": {"notes": ["The Born charges, as means over directions and each element's atoms, are 1.18 for K, 0.63 for H, 2.07 for B and −1.38 for O. A line's dipole needn't follow from the mean Born charges, since their principal values run from 0.24 to 1.53 for H, from 0.79 to 2.93 for B and from −2.40 to −0.55 for O.", "The remaining notes are on the crystal's structure and ground state.", "Learned potentials relaxed some other structures of this formula and put them higher, and DFT didn't calculate them, so one may still be lower."]}, "run_times": {"this_property": ["r²SCAN+rVV10 finite-difference Γ-point phonons with their ground state (52 atoms, 24 k-points): 14 min on 16 vCPUs (Intel Xeon).", "r²SCAN DFPT permittivity and Born charges with their ground state (52 atoms, 24 k-points, further k-points of its own for the field's response): 25 s on 16 vCPUs (AMD EPYC).", "Together these used 4.0 vCPU-hours."]}}